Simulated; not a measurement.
{"formula": "BaY2O4", "space_group": "Pnma", "property": "barrier to an ion's migration", "of": {"ion": "Ba", "charge": 2, "mechanism": "vacancy", "path": "the easiest"}, "method": {"name": "r²SCAN in a supercell, on paths from nudged elastic bands in the learned potential PET-MAD", "program": "The DFT code, with UPET 0.3.1 and ASE 3.30 for the paths", "known_error": "For doubly charged ions in crystals without moments we have compared only four barriers with measurements, which plain r²SCAN missed by 0.1 to 0.3 eV, three of them too low."}, "notes": ["The barrier is the least energy, above the lowest form of one isolated vacancy, at which the hops that were found join into an endless path. The energy to make the vacancy, its binding to other defects, and zero-point motion are left out.", "The supercell has 84 atoms and repeats every 10.4 Å, with the crystal's lattice held. The vacancy is made by removing Ba²⁺, against a uniform background charge, so no polaron goes with it.", "The potential's own figures and the neighbours at the saddle come from structures that the learned potential PET-MAD relaxed and DFT didn't. The potential was trained on r²SCAN, and has no notion of charge.", "Within one search, any second potential only recalculates the energies, with no atom moved, and its figures aren't given here.", "Fixed settings of the search for hops, unless a run says otherwise: BFGS relaxes the defect's forms to 0.015 eV/Å or for 150 steps, whichever comes first. Each hop is first relaxed halfway along, in up to 5 of the roomiest ways past the atoms in between. Only hops that may bear on a barrier, and a few more, get a band, by one of those ways. Another way gets one only if its middle lies below that band's top, so a lower way can be missed. A band starts with 5 to 9 images between its ends, and has springs of 1 eV/Å² and the improved tangent. FIRE moves it to 0.3 eV/Å or for 25 steps, and then, with its top image climbing and looser limits for the others, to 0.04 eV/Å or for 80 steps. A band that passes a resting place is split there. A top image that hasn't settled is then moved on its own, by BFGS. A hop is given up if its ends relax to other places, if over 0.12 eV/Å is left on its top image, or if an atom jumps over 2.2 Å between images. In a larger cell BFGS relaxes each form and saddle to 0.01 eV/Å or for 110 steps, with a saddle kept from moving along its unstable mode, or along its band if none is found. It counts as lost there if its fastest atom's distance to one of its 4 nearest neighbours changes by over 0.3 Å. Any band still running 120 minutes into the search is stopped, and so is any relaxation at 180 minutes.", "Fixed settings of the denser bands in PET-MAD: up to 12 hops that still have no saddle, and may decide the easiest path or the barrier that was asked for, get such bands from two starts, and keep the lower. Those have 7 to 35 images between their ends, whatever number the run has set, and springs of 5 eV/Å². FIRE moves them whole for up to 250 steps, and only then do their top images climb, by BFGS. They are given up 220 minutes into the search, and in this potential the search's other two limits on time are 180 minutes longer than usual.", "Fixed settings of DFT's correction of a hop: it takes up to 10 quasi-Newton steps, which start from the potential's force constants and move no atom over 0.2 Å. They end once the next is predicted to change the energy by under 0.02 eV, or 0.06 after the last that is allowed, and that change is added. A saddle whose first forces reach 0.15 eV/Å (rms) is also tested by a step off it, if any step is left.", "The remaining notes are on the crystal's structure and ground state.", "The gap in r²SCAN is typically 20 to 30% too narrow, by our tests."], "caution": "Some of these results are doubtful; see the notes after them.", "values": {"barrier_eV": 0.8, "path_crosses_the_crystal": "along b", "hops_calculated_in_DFT": [{"between": "two Ba sites", "length_Å": 3.46, "direction": "along b", "saddle_above_the_lowest_form_eV": 0.8}], "neighbours_of_the_moving_ion": {"at_the_limiting_saddle": "3 O at 2.40 to 2.56 Å, 4 more O at 3.24 to 3.35 Å and 7 Y at 3.44 to 3.95 Å", "nearest_other_atom_there": "Y at 4.09 Å", "nearest_O_there_had_they_not_moved": "2.15 to 2.24 Å", "nearest_O_when_it_is_on_its_lattice_site": "8 at 2.71 to 2.93 Å"}, "by_the_learned_potential_alone": {"barrier_without_size_correction_eV": null, "energies_along_the_limiting_hop_without_size_correction_eV": [0.0, 0.25, 0.65, 0.79, 0.63, 0.24, 0.0], "limiting_hop_bows_by_Å": 0.2}}, "structure": {"cell": {"a": 10.412, "b": 3.455, "c": 12.127}, "sites": [["Ba", "4c", 0.2468, 0.25, 0.1491], ["Y", "4c", 0.0735, 0.25, 0.3889], ["Y", "4c", 0.078, 0.25, 0.8911], ["O", "4c", 0.0709, 0.25, 0.5742], ["O", "4c", 0.2906, 0.25, 0.8405], ["O", "4c", 0.384, 0.25, 0.5183], ["O", "4c", 0.4813, 0.25, 0.283]], "relaxed_in": "r²SCAN", "starting_structure": "a calculated one from the Materials Project"}, "ground_state": {"method": "r²SCAN", "program": "dft", "energy_above_hull_meV_per_atom": 0, "magnetic_order": "none"}, "notes_on_the_results": {"notes": ["For the vacancy and the saddle, DFT's energy is that of a structure which the potential relaxed and DFT didn't, since DFT's forces on it were already small.", "The barrier isn't corrected for the strain between the defect and its periodic copies, which is often worth 0.1 eV. The potential's correction, from a cell of 168 atoms (14.7 Å), wasn't applied, since its energies shift there against each other by up to 0.17 eV, which is more than strain would explain, so the cell's size may matter more than usual. With the larger cell's energies, the potential's own barrier would go from 0.79 to 0.62 eV. No elastic band was run there, and its forms and saddles were only relaxed again, so one of them may have turned into another. By a sum over point charges, the charge's interaction with its copies makes the barrier too high by about 0.9 eV divided by the static permittivity, which wasn't calculated.", "On the potential's vacancy and saddle, r²SCAN found forces of 0.05 eV/Å (rms), for which the change from relaxing, under 0.02 eV, was only estimated.", "No barrier is given for all three directions, since Ba's sites don't join up in all three directions by hops of up to 6.3 Å, the longest that the search follows.", "The potential's own barrier has no value, since the top of a hop that may decide the barrier changes from 0.79 to 0.62 eV between supercells of 84 and 168 atoms. Taken as they stand, its energies give 0.79 eV in this supercell.", "The search follows a limited number of forms and hops, and can miss a lower path. Of 2 candidate hops, 1 was followed to a saddle.", "The remaining notes are on the crystal's structure and ground state.", "Learned potentials relaxed some other structures of this formula and put them higher, and DFT didn't calculate them, so one may still be lower."]}, "run_times": {"this_property": ["The learned potential PET-MAD, relaxations and nudged elastic bands for a vacancy's hops, then single points of the smaller cell in PET-OMat (83 atoms, at least 1 path, minima and saddles relaxed again with 167 atoms): 1.9 min on 16 vCPUs (AMD EPYC).", "The learned potential PET-MAD, finite-difference Hessian to precondition DFT's steps, 2 runs (83 atoms): 67 to 69 s each on 4 vCPUs (AMD EPYC).", "r²SCAN single point, 2 runs (83 atoms, 1 k-point, charged cell): 25 to 34 s each on 4 vCPUs (AMD EPYC).", "Together these used 44 vCPU-minutes."]}}